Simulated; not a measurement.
{"formula": "Zr6IrBi2", "space_group": "P-62m", "property": "plasma frequency and Fermi velocity", "method": {"name": "r²SCAN", "program": "The DFT code and BoltzTraP2 26.3.1", "known_error": "In our tests on 28 metals, its plasma frequencies missed the measured ones by 13% in the median and were mostly too high, most of all in the magnets Fe and FeSn, at 1.7 and 2.6 times the measured."}, "notes": ["BoltzTraP2 interpolated the bands from 120 irreducible k-points. The sums over the Fermi surface are at 300 K, without spin–orbit coupling. The plasma frequency is Drude's, unscreened. All electrons are taken to have one mean free path λ, which isn't calculated. Correlations that make electrons heavier are left out."], "structure": {"cell": {"a": 7.981, "c": 3.693}, "sites": [["Zr", "3f", 0.3986, 0, 0], ["Zr", "3g", 0.7549, 0, 0.5], ["Ir", "1a", 0, 0, 0], ["Bi", "2d", "1/3", "2/3", 0.5]], "relaxed_in": "r²SCAN", "starting_structure": "a calculated one from the Open Quantum Materials Database"}, "values": {"plasma_frequency_eV": 3.3, "rms_fermi_velocity_1e5_m_per_s": 4.0, "resistivity_times_mean_free_path_1e-16_ohm_m2": 18.4, "lowest_plasma_frequency_eV": 1.97, "highest_plasma_frequency_eV": 5.0, "resistivity_times_mean_free_path_along_best_axis_1e-16_ohm_m2": 8.26, "resistivity_times_mean_free_path_along_worst_axis_1e-16_ohm_m2": 47.4}, "ground_state": {"method": "r²SCAN", "program": "dft", "energy_above_hull_meV_per_atom": 0, "magnetic_order": "none"}, "notes_on_the_results": {"notes": ["The plasma frequency is 1.97 eV in the ab plane and 5.00 along c, with a root mean square of 3.30. On their own k-mesh, these sums have 0.59 states per eV and atom at the Fermi level.", "The resistivity times λ is 47.4 × 10⁻¹⁶ Ω m² in the ab plane and 8.26 along c, with a harmonic mean of 18.4."]}, "run_times": {"this_property": ["r²SCAN single point with band energies (9 atoms, 275 k-points, bands at 49 k-points): 24 s on 4 vCPUs (AMD EPYC).", "r²SCAN single point with band energies, 2 runs (9 atoms, 275 k-points): 12 s (bands at 120 k-points) and 22 s (bands at 320 k-points) on 16 vCPUs (AMD EPYC).", "BoltzTraP2, band interpolation and Boltzmann transport, 2 runs (9 atoms, 8 bands): 3 s (49 irreducible k-points) and 3 s (120 irreducible k-points) on 4 vCPUs (AMD EPYC).", "Together these used 11 vCPU-minutes."]}}